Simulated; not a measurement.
{"formula": "YPt6Cu6", "space_group": "Immm", "property": "plasma frequency and Fermi velocity", "method": {"name": "r²SCAN", "program": "The DFT code and BoltzTraP2 26.3.1", "known_error": "In our tests on 28 metals, its plasma frequencies missed the measured ones by 13% in the median and were mostly too high, most of all in the magnets Fe and FeSn, at 1.7 and 2.6 times the measured."}, "notes": ["BoltzTraP2 interpolated the bands from 4508 irreducible k-points. The sums over the Fermi surface are at 300 K, without spin–orbit coupling. The plasma frequency is Drude's, unscreened. All electrons are taken to have one mean free path λ, which isn't calculated. Correlations that make electrons heavier are left out."], "structure": {"cell": {"a": 4.964, "b": 8.58, "c": 8.779}, "sites": [["Y", "2a", 0, 0, 0], ["Pt", "4g", 0, 0.3421, 0], ["Pt", "4h", 0, 0.2989, 0.5], ["Pt", "4i", 0, 0, 0.3452], ["Cu", "4j", 0.5, 0, 0.2317], ["Cu", "8k", 0.25, 0.25, 0.25]], "relaxed_in": "r²SCAN", "starting_structure": "a calculated one from the Alexandria database"}, "values": {"plasma_frequency_eV": 3.97, "rms_fermi_velocity_1e5_m_per_s": 5.3, "resistivity_times_mean_free_path_1e-16_ohm_m2": 17.5, "lowest_plasma_frequency_eV": 3.47, "highest_plasma_frequency_eV": 4.32, "resistivity_times_mean_free_path_along_best_axis_1e-16_ohm_m2": 14.8, "resistivity_times_mean_free_path_along_worst_axis_1e-16_ohm_m2": 21.7}, "ground_state": {"method": "r²SCAN", "program": "dft", "energy_above_hull_meV_per_atom": 48, "magnetic_order": "none"}, "notes_on_the_results": {"notes": ["The plasma frequency is 4.32 eV along a, 4.07 along c and 3.47 along b, with a root mean square of 3.97. On their own k-mesh, these sums have 0.31 states per eV and atom at the Fermi level.", "The resistivity times λ is 14.8 × 10⁻¹⁶ Ω m² along a, 17.3 along c and 21.7 along b, with a harmonic mean of 17.5."]}, "run_times": {"this_property": ["r²SCAN single point with band energies, 16 runs (13 atoms, 256 k-points): from 8 s (bands at 72 k-points) to 74 s (bands at 644 k-points) on 16 vCPUs, summing to 7.5 min.", "BoltzTraP2, band interpolation and Boltzmann transport, 4 runs (13 atoms): from 5 s (8 bands, 72 irreducible k-points) to 16 s (9 bands, 1,245 irreducible k-points) on 4 vCPUs (AMD EPYC), summing to 35 s.", "BoltzTraP2, band interpolation and Boltzmann transport (13 atoms, 9 bands, 4,508 irreducible k-points): 60 s on 32 vCPUs (AMD EPYC).", "Together these used 2.6 vCPU-hours."]}}